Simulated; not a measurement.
{"formula": "C12H9GdN2O8", "space_group": "Cc", "property": "Bader charges", "method": {"name": "r²SCAN+rVV10, with Bader's analysis of the density", "program": "our DFT code", "known_error": "In our tests on over 100 crystals, our DFT code's and VASP's mean charges of an element differed by 0.01 e in the median, and by about 0.3 e at most, in perchlorates, where our DFT code's match a calculation with all the electrons."}, "notes": ["Sites are numbered by element in the order of the structure's list, and are given only where an element's atoms differ by 0.05 e or more.", "A Bader charge is not an oxidation state: in a salt it's usually smaller, and in an alloy it also counts how the atoms share the space.", "Our own script averages the atoms' charges, and gives any maximum of the density on a bond between two like atoms of a non-metal or metalloid to those atoms.", "The remaining notes are on the crystal's structure and ground state.", "The gap in r²SCAN+rVV10 is typically 20 to 30% too narrow, by our tests.", "r²SCAN+rVV10 can choose the wrong magnetic order, or give one to a crystal that really has none."], "caution": "The crystal's structure or ground state is in some doubt; see the notes after the results.", "structure": {"cell": {"a": 17.571, "b": 10.232, "c": 7.278, "beta": 97.23}, "sites": [["N", "4a", 0, 0.0906, 0], ["N", "4a", 0.0276, 0.3217, 0.8662], ["H", "4a", 0.1172, 0.2152, 0.4132], ["H", "4a", 0.1102, 0.4042, 0.2329], ["H", "4a", 0.2054, 0.0943, 0.8815], ["H", "4a", 0.2281, 0.4547, 0.8023], ["H", "4a", 0.2386, 0.1379, 0.3235], ["H", "4a", 0.2594, 0.2243, 0.1585], ["H", "4a", 0.2823, 0.1988, 0.739], ["H", "4a", 0.3355, 0.0784, 0.7273], ["H", "4a", 0.488, 0.2645, 0.0255], ["Gd", "4a", 0.3944, 0.2397, 0.4553], ["C", "4a", 0.0131, 0.1415, 0.5025], ["C", "4a", 0.0361, 0.4449, 0.8118], ["C", "4a", 0.0691, 0.1057, 0.9421], ["C", "4a", 0.0837, 0.1301, 0.441], ["C", "4a", 0.0884, 0.2419, 0.8962], ["C", "4a", 0.107, 0.4965, 0.7826], ["C", "4a", 0.1139, 0.0065, 0.4123], ["C", "4a", 0.1639, 0.2898, 0.8805], ["C", "4a", 0.1711, 0.4191, 0.8189], ["C", "4a", 0.399, 0.4684, 0.1139], ["C", "4a", 0.465, 0.0241, 0.7798], ["C", "4a", 0.4734, 0.472, 0.0345], ["O", "4a", 0.1811, -0.0001, 0.3487], ["O", "4a", 0.2256, 0.2186, 0.9227], ["O", "4a", 0.2682, 0.2142, 0.2935], ["O", "4a", 0.3077, 0.1472, 0.6511], ["O", "4a", 0.36, 0.4279, 0.6096], ["O", "4a", 0.3808, 0.3626, 0.185], ["O", "4a", 0.4035, 0.0267, 0.3243], ["O", "4a", 0.4688, 0.1355, 0.7096]], "relaxed_in": "r²SCAN+rVV10", "starting_structure": "a measured one from the Crystallography Open Database"}, "values": {"mean_charges_e": {"N": -1.34, "H": 0.4, "Gd": 2.28, "C": 0.58, "O": -1.27}, "charges_of_unlike_sites_e": {"H1": 0.08, "H2": 0.09, "H3": 0.65, "H4": 0.12, "H5": 0.64, "H6": 0.64, "H7": 0.63, "H8": 0.64, "H9": 0.1, "C1": 0.0, "C2": 0.53, "C3": 0.55, "C4": 0.0, "C5": 0.54, "C6": -0.02, "C7": 0.67, "C8": 0.72, "C9": -0.02, "C10": 1.75, "C11": 1.7, "C12": 0.54}, "mean_basin_volumes_Å3": {"N": 12.3, "H": 3.9, "Gd": 14.2, "C": 8.7, "O": 17.0}}, "ground_state": {"method": "r²SCAN+rVV10", "program": "our DFT code", "energy_above_hull_meV_per_atom": 171, "magnetic_order": "ferromagnetic", "kind_of_order_is_decided_in_this_method": false}, "notes_on_the_results": {"notes": ["The basins leave out 3% of the cell, where the density is under 0.001 electrons per bohr³.", "The remaining notes are on the crystal's structure and ground state.", "The magnetic order is undecided, since the lowest states are too close to rank with confidence."]}, "run_times": {"this_property": ["Our DFT code, r²SCAN+rVV10 single point with Bader charges (64 atoms, 60 k-points, spin-polarised): 3.2 min on 16 vCPUs (AMD EPYC)."]}}